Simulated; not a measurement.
{"formula": "C36H29N3O8", "space_group": "P1", "property": "band gap", "method": {"name": "HSE06, without phonons or spin–orbit coupling, but for the values that name the coupling", "program": "dft", "known_error": ""}, "notes": ["Coordinates of k are in the reciprocal axes of the conventional cell."], "values": {"band_gap_eV": 2.24, "gap_type": "indirect, but nearly direct", "valence_top_at": "zone-boundary point k = (0, 0.5, 0.5)", "conduction_bottom_at": "Γ", "least_direct_gap_eV": 2.26, "least_direct_gap_at": "Γ", "band_gap_with_spin_orbit_eV": 2.24}, "structure": {"cell": {"a": 8.006, "b": 8.113, "c": 11.901, "alpha": 83.12, "beta": 82.37, "gamma": 68.6}, "sites": [["C", "1a", 0, 0, 0], ["C", "1a", 0.012, 0.2094, 0.3419], ["C", "1a", 0.0822, 0.2502, 0.4438], ["C", "1a", 0.0763, 0.1017, 0.9034], ["C", "1a", 0.0781, 0.7757, 0.1487], ["C", "1a", 0.1853, 0.0818, 0.5154], ["C", "1a", 0.1985, 0.8309, 0.8028], ["C", "1a", 0.3292, 0.5565, 0.7027], ["C", "1a", 0.3471, 0.7072, 0.7343], ["C", "1a", 0.358, 0.9666, 0.4541], ["C", "1a", 0.3734, 0.8041, 0.4176], ["C", "1a", 0.3885, 0.2481, 0.1899], ["C", "1a", 0.3818, 0.0195, 0.8045], ["C", "1a", 0.4319, 0.0887, 0.1323], ["C", "1a", 0.4716, 0.4351, 0.6405], ["C", "1a", 0.5059, 0.0217, 0.4336], ["C", "1a", 0.5082, 0.741, 0.7037], ["C", "1a", 0.5052, 0.5408, 0.9792], ["C", "1a", 0.5331, 0.6996, 0.3606], ["C", "1a", 0.529, 0.8935, 0.7356], ["C", "1a", 0.5604, 0.6776, 0.9996], ["C", "1a", 0.6314, 0.465, 0.6099], ["C", "1a", 0.6251, 0.3953, 0.9245], ["C", "1a", 0.6522, 0.6182, 0.6406], ["C", "1a", 0.6663, 0.9172, 0.3771], ["C", "1a", 0.6799, 0.7562, 0.3399], ["C", "1a", 0.6883, 0.9238, 0.7035], ["C", "1a", 0.7357, 0.6695, 0.9639], ["C", "1a", 0.7798, 0.3371, 0.5432], ["C", "1a", 0.8016, 0.3849, 0.8895], ["C", "1a", 0.8133, 0.6518, 0.6092], ["C", "1a", 0.8258, 0.3272, 0.1949], ["C", "1a", 0.8301, 0.8033, 0.6403], ["C", "1a", 0.8555, 0.5235, 0.9093], ["C", "1a", 0.9323, 0.2284, 0.8293], ["C", "1a", 0.9638, 0.5259, 0.5419], ["H", "1a", 0.0247, 0.6879, 0.1147], ["H", "1a", 0.0967, 0.0065, 0.5434], ["H", "1a", 0.1372, 0.179, 0.942], ["H", "1a", 0.1734, 0.3208, 0.4097], ["H", "1a", 0.1991, 0.6987, 0.1898], ["H", "1a", 0.216, 0.1268, 0.5909], ["H", "1a", 0.2041, 0.5335, 0.7273], ["H", "1a", 0.2597, 0.7593, 0.4334], ["H", "1a", 0.3513, 0.0118, 0.1749], ["H", "1a", 0.4041, 0.123, 0.0434], ["H", "1a", 0.3682, 0.5476, 0.0062], ["H", "1a", 0.4582, 0.3171, 0.6153], ["H", "1a", 0.4973, 0.1472, 0.4618], ["H", "1a", 0.4657, 0.7902, 0.0422], ["H", "1a", 0.5419, 0.5737, 0.3331], ["H", "1a", 0.575, 0.0102, 0.1347], ["H", "1a", 0.5819, 0.2891, 0.9082], ["H", "1a", 0.7015, 0.0419, 0.7286], ["H", "1a", 0.7268, 0.4542, 0.1691], ["H", "1a", 0.7808, 0.961, 0.3643], ["H", "1a", 0.7645, 0.2262, 0.2149], ["H", "1a", 0.8048, 0.6734, 0.2965], ["H", "1a", 0.7786, 0.7775, 0.9767], ["H", "1a", 0.8609, 0.1531, 0.7992], ["H", "1a", 0.9359, 0.2854, 0.128], ["H", "1a", 0.9543, 0.8273, 0.6143], ["H", "1a", 0.9913, 0.5197, 0.8806], ["H", "1a", 1.0045, 0.2759, 0.7555], ["H", "1a", 0.9771, 0.8612, 0.2073], ["O", "1a", 0.0644, 0.0657, 0.304], ["O", "1a", 0.0552, 0.8097, 0.8325], ["O", "1a", 0.1073, 0.5466, 0.5136], ["O", "1a", 0.1328, 0.883, 0.056], ["O", "1a", 0.391, 0.1548, 0.8343], ["O", "1a", 0.7708, 0.2011, 0.5146], ["O", "1a", 0.8416, 0.029, 0.0261], ["O", "1a", 0.8938, 0.3551, 0.2945], ["N", "1a", 0.2258, 0.9783, 0.8351], ["N", "1a", 0.3533, 0.3748, 0.2369], ["N", "1a", 0.936, 0.3763, 0.5124]], "relaxed_in": "r²SCAN+rVV10", "starting_structure": "a measured one from the Crystallography Open Database"}, "ground_state": {"method": "r²SCAN+rVV10", "program": "dft", "energy_above_hull_meV_per_atom": 200, "band_gap_eV": 1.58, "magnetic_order": "none"}, "notes_on_the_results": {"notes": ["Spin–orbit coupling doesn't change the gap in r²SCAN on this structure, and so is taken not to change HSE06's."]}, "run_times": {"this_property": ["HSE06 single point with band energies (76 atoms, 12 k-points, bands at 7 k-points): 1.7 min on 32 vCPUs (Intel Xeon).", "r²SCAN single point, 2 runs (76 atoms): 37 s (18 k-points) and 94 s (60 k-points) on 16 vCPUs (Intel Xeon).", "r²SCAN single point with band energies, 2 runs (76 atoms, 18 k-points): 67 s (bands at 22 k-points) and 2.1 min (bands at 95 k-points) on 16 vCPUs (Intel Xeon).", "r²SCAN+SOC single point with band energies (76 atoms, 18 k-points, with a search for the band edges over many further k-points): 5.9 min on 16 vCPUs (Intel Xeon).", "Together these used 3.9 vCPU-hours.", "Of these, the runs added for a study of the band edges with spin–orbit coupling (methods run: r²SCAN, r²SCAN+SOC) used 3.0 vCPU-hours.", "A calculation may also rest on runs that weren't added for it."]}}